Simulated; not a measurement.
{"formula": "CuCd(SeO3)2", "space_group": "P2_1/c", "property": "magnetic order and moments", "units": {"net spin moment": "μB per formula unit", "spin moment of Cu": "μB"}, "notes": ["An atom's calculated moment is the spin within a sphere whose radius is about 0.4 of its shortest bond. That isn't what is measured: in an ionic crystal it leaves out part of the ion's spin, a tenth in one test. So no difference from a measured moment is worked out.", "The measured volume is a single paper's, mostly at room temperature, and other papers' can differ from it by 1 or 2%.", "A ground state's magnetic order is among collinear orders.", "A ground state's net spin moment is of the spins alone.", "A ground state's spin moment of Cu is of the spin within an atomic sphere.", "A hybrid's magnetic order is among a few collinear orders from r²SCAN's search.", "The starting structure is a measured one from the Crystallography Open Database, with 40 atoms in the primitive cell.", "The ground states with a U are in r²SCAN+U (U = 3 eV on Cu).", "Each ground state has the lowest of a few collinear magnetic orders, which needn't be the real crystal's.", "A method without structure_from relaxed the crystal itself. Its time sums all of its runs on this crystal, with any search of magnetic orders. A method with structure_from starts from that ground state, whose runs its time leaves out, and so does one with relaxed_again_from, which then relaxes the crystal by its own method. Runs on elements and free atoms, which many crystals share, are mostly left out too. Machines differ, so like runs' times can differ severalfold. K-points are counted before symmetry."], "calculated": {"the local density approximation": [{"method": "LDA", "program": "our DFT code", "qualified_as": {"net spin moment": "in its own antiferromagnetic order"}, "values": {"magnetic order": "antiferromagnetic", "net spin moment": 0.0, "spin moment of Cu": 0.57}, "volume_above_measured_percent": -6.0, "vCPU_hours": 4.2, "longest_run": "Our DFT code, LDA single point with band energies (80 atoms, 42 k-points, bands at 75 k-points, spin-polarised): 6.3 min on 16 vCPUs (AMD EPYC)"}], "GGAs": [{"method": "AM05", "program": "VASP 6.6.1", "qualified_as": {"net spin moment": "in its own antiferromagnetic order"}, "caution": "Some of these results are doubtful; see the notes after them.", "values": {"magnetic order": "antiferromagnetic", "net spin moment": 0.0, "spin moment of Cu": 0.57}, "volume_above_measured_percent": 9.3, "notes_on_the_results": {"notes": ["The order that is lowest in the list has no final run to set against this one, so the pattern of the opposed spins is in doubt."]}}, {"method": "BLYP", "program": "our DFT code", "qualified_as": {"net spin moment": "in its own antiferromagnetic order"}, "caution": "Some of these results are doubtful; see the notes after them.", "values": {"magnetic order": "antiferromagnetic", "net spin moment": 0.0, "spin moment of Cu": 0.58}, "volume_above_measured_percent": 24.0, "vCPU_hours": 5.9, "longest_run": "Our DFT code, BLYP relaxation (80 atoms, 16 k-points, spin-polarised, 10 steps): 3.0 min on 16 vCPUs (Intel Xeon)", "notes_on_the_results": {"notes": ["Its relaxation moved far from the starting structure, so its bonding may differ from the real crystal's."]}}, {"method": "PBE", "program": "VASP 6.6.1", "qualified_as": {"net spin moment": "in its own antiferromagnetic order"}, "values": {"magnetic order": "antiferromagnetic", "net spin moment": 0.0, "spin moment of Cu": 0.59}, "volume_above_measured_percent": 14.5}, {"method": "PBE", "program": "our DFT code", "qualified_as": {"net spin moment": "in its own antiferromagnetic order"}, "caution": "Some of these results are doubtful; see the notes after them.", "values": {"magnetic order": "antiferromagnetic", "net spin moment": 0.0, "spin moment of Cu": 0.59}, "volume_above_measured_percent": 14.3, "vCPU_hours": 4.8, "longest_run": "Our DFT code, PBE relaxation (40 atoms, 36 k-points, spin-polarised, 10 steps): 2.2 min on 16 vCPUs (AMD EPYC)", "notes_on_the_results": {"notes": ["The order that is lowest in the list has no final run to set against this one, so the pattern of the opposed spins is in doubt."]}}, {"method": "PBEsol", "program": "our DFT code", "qualified_as": {"net spin moment": "in its own antiferromagnetic order"}, "values": {"magnetic order": "antiferromagnetic", "net spin moment": 0.0, "spin moment of Cu": 0.59}, "volume_above_measured_percent": 0.2, "vCPU_hours": 3.6, "longest_run": "Our DFT code, PBEsol single point with band energies (80 atoms, 42 k-points, bands at 75 k-points, spin-polarised): 3.4 min on 16 vCPUs (AMD EPYC)"}, {"method": "PBEsol", "program": "VASP 6.6.1", "qualified_as": {"net spin moment": "in its own antiferromagnetic order"}, "values": {"magnetic order": "antiferromagnetic", "net spin moment": 0.0, "spin moment of Cu": 0.59}, "volume_above_measured_percent": 0.2}, {"method": "revPBE", "program": "our DFT code", "qualified_as": {"net spin moment": "in its own antiferromagnetic order"}, "caution": "Some of these results are doubtful; see the notes after them.", "values": {"magnetic order": "antiferromagnetic", "net spin moment": 0.0, "spin moment of Cu": 0.59}, "volume_above_measured_percent": 25.1, "vCPU_hours": 4.6, "longest_run": "Our DFT code, revPBE single point with band energies (40 atoms, 60 k-points, bands at 69 k-points, spin-polarised): 1.8 min on 16 vCPUs (AMD EPYC)", "notes_on_the_results": {"notes": ["Its relaxation moved far from the starting structure, so its bonding may differ from the real crystal's."]}}, {"method": "RPBE", "program": "our DFT code", "qualified_as": {"net spin moment": "in its own antiferromagnetic order"}, "caution": "Some of these results are doubtful; see the notes after them.", "values": {"magnetic order": "antiferromagnetic", "net spin moment": 0.0, "spin moment of Cu": 0.59}, "volume_above_measured_percent": 27.4, "vCPU_hours": 4.9, "longest_run": "Our DFT code, RPBE single point with band energies (40 atoms, 60 k-points, bands at 70 k-points, spin-polarised): 2.2 min on 16 vCPUs (AMD EPYC)", "notes_on_the_results": {"notes": ["Its relaxation moved far from the starting structure, so its bonding may differ from the real crystal's."]}}], "GGAs with dispersion forces": [{"method": "BEEF-vdW", "program": "VASP 6.6.1", "qualified_as": {"net spin moment": "in its own antiferromagnetic order"}, "values": {"magnetic order": "antiferromagnetic", "net spin moment": 0.0, "spin moment of Cu": 0.59}, "volume_above_measured_percent": 13.0}, {"method": "optB86b-vdW", "program": "VASP 6.6.1", "qualified_as": {"magnetic order": "undecided", "net spin moment": "in its own antiferromagnetic order"}, "values": {"magnetic order": "antiferromagnetic", "net spin moment": 0.0, "spin moment of Cu": 0.59}, "volume_above_measured_percent": 0.7}, {"method": "optB88-vdW", "program": "VASP 6.6.1", "qualified_as": {"magnetic order": "undecided", "net spin moment": "in its own antiferromagnetic order"}, "caution": "Some of these results are doubtful; see the notes after them.", "values": {"magnetic order": "antiferromagnetic", "net spin moment": 0.0, "spin moment of Cu": 0.59}, "volume_above_measured_percent": 1.9, "notes_on_the_results": {"notes": ["The order that is lowest in the list has no final run to set against this one, so the pattern of the opposed spins is in doubt."]}}, {"method": "PBE+D3", "program": "our DFT code", "qualified_as": {"net spin moment": "in its own antiferromagnetic order"}, "values": {"magnetic order": "antiferromagnetic", "net spin moment": 0.0, "spin moment of Cu": 0.6}, "volume_above_measured_percent": 1.8, "vCPU_hours": 3.4, "longest_run": "Our DFT code, PBE+D3 single point with band energies (80 atoms, 36 k-points, bands at 74 k-points, spin-polarised): 3.4 min on 16 vCPUs (AMD EPYC)"}, {"method": "rev-vdW-DF2", "program": "VASP 6.6.1", "qualified_as": {"magnetic order": "undecided", "net spin moment": "in its own antiferromagnetic order"}, "values": {"magnetic order": "antiferromagnetic", "net spin moment": 0.0, "spin moment of Cu": 0.59}, "volume_above_measured_percent": 1.3}, {"method": "revPBE+D3", "program": "our DFT code", "qualified_as": {"net spin moment": "in its own antiferromagnetic order"}, "values": {"magnetic order": "antiferromagnetic", "net spin moment": 0.0, "spin moment of Cu": 0.61}, "volume_above_measured_percent": 1.4, "vCPU_hours": 5.4, "longest_run": "Our DFT code, revPBE+D3 single point with band energies (80 atoms, 36 k-points, bands at 74 k-points, spin-polarised): 8.7 min on 16 vCPUs (Intel Xeon)"}, {"method": "rVV10", "program": "VASP 6.6.1", "qualified_as": {"magnetic order": "undecided", "net spin moment": "in its own antiferromagnetic order"}, "values": {"magnetic order": "antiferromagnetic", "net spin moment": 0.0, "spin moment of Cu": 0.59}, "volume_above_measured_percent": 3.5}, {"method": "vdW-DF-cx", "program": "VASP 6.6.1", "qualified_as": {"magnetic order": "undecided", "net spin moment": "in its own antiferromagnetic order"}, "values": {"magnetic order": "antiferromagnetic", "net spin moment": 0.0, "spin moment of Cu": 0.59}, "volume_above_measured_percent": -0.6}, {"method": "vdW-DF2", "program": "VASP 6.6.1", "qualified_as": {"magnetic order": "undecided", "net spin moment": "in its own antiferromagnetic order"}, "values": {"magnetic order": "antiferromagnetic", "net spin moment": 0.0, "spin moment of Cu": 0.59}, "volume_above_measured_percent": 11.1}, {"method": "vdW-DF3-opt2", "program": "VASP 6.6.1", "qualified_as": {"magnetic order": "undecided", "net spin moment": "in its own antiferromagnetic order"}, "values": {"magnetic order": "antiferromagnetic", "net spin moment": 0.0, "spin moment of Cu": 0.58}, "volume_above_measured_percent": 0.2}], "meta-GGAs": [{"method": "LAK", "program": "VASP 6.6.1", "qualified_as": {"magnetic order": "undecided"}, "values": {"magnetic order": "ferromagnetic", "net spin moment": 1.0, "spin moment of Cu": 0.71}, "volume_above_measured_percent": 4.3}, {"method": "MS2", "program": "VASP 6.6.1", "qualified_as": {"magnetic order": "undecided", "net spin moment": "in its own antiferromagnetic order"}, "values": {"magnetic order": "antiferromagnetic", "net spin moment": 0.0, "spin moment of Cu": 0.69}, "volume_above_measured_percent": 1.8}, {"method": "revTPSS", "program": "VASP 6.6.1", "qualified_as": {"net spin moment": "in its own antiferromagnetic order"}, "values": {"magnetic order": "antiferromagnetic", "net spin moment": 0.0, "spin moment of Cu": 0.63}, "volume_above_measured_percent": 2.5}, {"method": "r²SCAN", "program": "our DFT code", "qualified_as": {"net spin moment": "in its own antiferromagnetic order"}, "values": {"magnetic order": "antiferromagnetic", "net spin moment": 0.0, "spin moment of Cu": 0.68}, "volume_above_measured_percent": 1.2, "vCPU_hours": 4.1, "longest_run": "Our DFT code, r²SCAN single point with band energies (80 atoms, 42 k-points, bands at 35 k-points, spin-polarised): 4.2 min on 16 vCPUs (Intel Xeon)"}, {"method": "r²SCAN", "program": "VASP 6.6.1", "qualified_as": {"magnetic order": "undecided", "net spin moment": "in its own antiferromagnetic order"}, "values": {"magnetic order": "antiferromagnetic", "net spin moment": 0.0, "spin moment of Cu": 0.67}, "volume_above_measured_percent": 1.3}, {"method": "r²SCAN+D3", "program": "our DFT code", "qualified_as": {"net spin moment": "in its own antiferromagnetic order"}, "values": {"magnetic order": "antiferromagnetic", "net spin moment": 0.0, "spin moment of Cu": 0.68}, "volume_above_measured_percent": -1.3, "vCPU_hours": 5.5, "longest_run": "Our DFT code, r²SCAN+D3 single point with band energies (80 atoms, 42 k-points, bands at 5 k-points, spin-polarised): 4.4 min on 16 vCPUs (Intel Xeon)"}, {"method": "r²SCAN+D4", "program": "our DFT code", "qualified_as": {"net spin moment": "in its own antiferromagnetic order"}, "values": {"magnetic order": "antiferromagnetic", "net spin moment": 0.0, "spin moment of Cu": 0.68}, "volume_above_measured_percent": -1.0, "vCPU_hours": 3.5, "longest_run": "Our DFT code, r²SCAN+D4 single point with band energies (80 atoms, 42 k-points, bands at 5 k-points, spin-polarised): 2.2 min on 16 vCPUs (Intel Xeon)"}, {"method": "r²SCAN+rVV10", "program": "our DFT code", "qualified_as": {"net spin moment": "in its own antiferromagnetic order"}, "values": {"magnetic order": "antiferromagnetic", "net spin moment": 0.0, "spin moment of Cu": 0.68}, "volume_above_measured_percent": -1.8, "vCPU_hours": 3.9, "longest_run": "Our DFT code, r²SCAN+rVV10 single point with band energies (80 atoms, 42 k-points, bands at 36 k-points, spin-polarised): 2.4 min on 16 vCPUs (AMD EPYC)"}, {"method": "SCAN", "program": "VASP 6.6.1", "qualified_as": {"magnetic order": "undecided", "net spin moment": "in its own antiferromagnetic order"}, "values": {"magnetic order": "antiferromagnetic", "net spin moment": 0.0, "spin moment of Cu": 0.69}, "volume_above_measured_percent": 0.3}], "functionals with a Hubbard U": [{"method": "r²SCAN+U", "program": "our DFT code", "qualified_as": {"magnetic order": "undecided"}, "values": {"magnetic order": "ferromagnetic", "net spin moment": 1.0, "spin moment of Cu": 0.71}, "volume_above_measured_percent": 1.1, "vCPU_hours": 5.3, "longest_run": "Our DFT code, r²SCAN+U single point (40 atoms, 84 k-points, spin-polarised): 4.5 min on 16 vCPUs (Intel Xeon)"}, {"method": "PBEsol with its own U and V", "program": "our DFT code", "structure_from": "r²SCAN", "calculation": "linear response for U and V", "magnetic_order_of_its_ground_state": "antiferromagnetic", "values": {"spin moment of Cu": 0.72}, "vCPU_hours": 34, "longest_run": "Our DFT code, PBEsol+U+V self-consistent Hubbard parameters by DFPT with ground states and bands (80 atoms, 2 k-points, 2-point q-mesh, spin-polarised): 34 min on 60 vCPUs (AMD EPYC)"}], "hybrid functionals": [{"method": "B3LYP", "program": "our DFT code", "qualified_as": {"magnetic order": "undecided", "net spin moment": "in its own antiferromagnetic order"}, "values": {"magnetic order": "antiferromagnetic", "net spin moment": 0.0, "spin moment of Cu": 0.72}, "volume_above_measured_percent": 15.3, "vCPU_hours": 21, "longest_run": "Our DFT code, B3LYP single point (80 atoms, 2 k-points, spin-polarised): 11 min on 32 vCPUs (Intel Xeon)"}, {"method": "HSE06", "program": "our DFT code", "qualified_as": {"magnetic order": "undecided", "net spin moment": "in its own antiferromagnetic order"}, "values": {"magnetic order": "antiferromagnetic", "net spin moment": 0.0, "spin moment of Cu": 0.75}, "volume_above_measured_percent": 5.8, "vCPU_hours": 17, "longest_run": "Our DFT code, HSE06 single point (80 atoms, 2 k-points, spin-polarised): 11 min on 32 vCPUs (AMD EPYC)"}, {"method": "HSE06+D3", "program": "our DFT code", "qualified_as": {"magnetic order": "undecided", "net spin moment": "in its own antiferromagnetic order"}, "values": {"magnetic order": "antiferromagnetic", "net spin moment": 0.0, "spin moment of Cu": 0.75}, "volume_above_measured_percent": -2.1, "vCPU_hours": 18, "longest_run": "Our DFT code, HSE06+D3 single point (80 atoms, 2 k-points, spin-polarised): 12 min on 32 vCPUs (AMD EPYC)"}, {"method": "HSEsol", "program": "our DFT code", "qualified_as": {"magnetic order": "undecided", "net spin moment": "in its own antiferromagnetic order"}, "values": {"magnetic order": "antiferromagnetic", "net spin moment": 0.0, "spin moment of Cu": 0.74}, "volume_above_measured_percent": -1.4, "vCPU_hours": 343, "longest_run": "Our DFT code, HSEsol single point with band energies (80 atoms, 4 k-points, bands at 2 k-points, spin-polarised): 8.7 h on 32 vCPUs (Intel Xeon)"}, {"method": "PBE0", "program": "our DFT code", "qualified_as": {"magnetic order": "undecided", "net spin moment": "in its own antiferromagnetic order"}, "values": {"magnetic order": "antiferromagnetic", "net spin moment": 0.0, "spin moment of Cu": 0.75}, "volume_above_measured_percent": 5.1, "vCPU_hours": 20, "longest_run": "Our DFT code, PBE0 single point (80 atoms, 2 k-points, spin-polarised): 13 min on 32 vCPUs (AMD EPYC)"}, {"method": "r²SCAN0", "program": "our DFT code", "qualified_as": {"magnetic order": "undecided", "net spin moment": "in its own antiferromagnetic order"}, "values": {"magnetic order": "antiferromagnetic", "net spin moment": 0.0, "spin moment of Cu": 0.79}, "volume_above_measured_percent": -0.3, "vCPU_hours": 21, "longest_run": "Our DFT code, r²SCAN0 single point (80 atoms, 2 k-points, spin-polarised): 12 min on 32 vCPUs (AMD EPYC)"}, {"method": "r²SCANh", "program": "our DFT code", "qualified_as": {"magnetic order": "undecided", "net spin moment": "in its own antiferromagnetic order"}, "values": {"magnetic order": "antiferromagnetic", "net spin moment": 0.0, "spin moment of Cu": 0.73}, "volume_above_measured_percent": 0.6, "vCPU_hours": 25, "longest_run": "Our DFT code, r²SCANh single point (80 atoms, 2 k-points, spin-polarised): 28 min on 32 vCPUs (Intel Xeon)"}]}, "without_a_value": [{"methods": ["r²SCAN in ABINIT"]}, {"methods": ["r²SCAN-L in VASP"], "why": "Our set-up doesn't run it."}, {"methods": ["OFR2 in VASP"], "why": "Our set-up doesn't run it."}, {"methods": ["linear response for U and V in r²SCAN"], "why": "Our set-up doesn't run it: At this cell's size and symmetry, the linear response could outlast the time that a run is given here."}]}